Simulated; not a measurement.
{"formula": "Ge2SiAs3", "space_group": "C2/m", "property": "effective masses", "method": {"name": "r²SCAN+rVV10 without spin–orbit coupling or phonons, as the bare bands' conductivity masses, averaged over each edge's carriers at 300 K", "program": "The DFT code and BoltzTraP2 26.3.1", "known_error": "In our tests against HSE06 with spin–orbit coupling, r²SCAN's mean masses were 8% off for the electrons of 12 semiconductors and 13% off for the holes of nine, which were mostly too light."}, "notes": ["A carrier's mass is the harmonic mean over directions.", "The distance to the next band is the least at one k-point, among the states within 0.1 eV of the edge.", "Coordinates of k are in the reciprocal axes of the conventional cell."], "caution": "The crystal's structure or ground state is in some doubt; see the notes after the results.", "values": {"electron_mass_mₑ": 0.41, "electron_masses_by_direction_mₑ": {"at 23° from the normal to the ab plane": 0.28, "along b": 0.36, "at 4° from [10−1]": 0.97}, "electron_mass_within_layers_mₑ": 0.32, "electron_density_of_states_mass_mₑ": 0.79, "effective_density_of_conduction_states_at_300_K_per_cm3": 1.8e+19, "conduction_bottom_at": "near k = (1, 0.47, −0.5)", "distance_to_the_next_conduction_band_eV": 0.56, "hole_mass_mₑ": 0.42, "hole_masses_by_direction_mₑ": {"at 4° from a": 0.19, "along b": 0.59, "at 4° from the normal to the ab plane": 3.9}, "hole_mass_within_layers_mₑ": 0.66, "hole_density_of_states_mass_mₑ": 1.1, "effective_density_of_valence_states_at_300_K_per_cm3": 2.9e+19, "valence_top_at": "near k = (1, 0.03, −0.5)", "distance_to_the_next_valence_band_eV": 0.39}, "structure": {"cell": {"a": 16.115, "b": 3.741, "c": 9.607, "beta": 104.11}, "sites": [["Ge", "4i", 0.0685, 0, 0.0895], ["Ge", "4i", 0.2598, 0, 0.7049], ["Si", "4i", 0.371, 0, 0.5799], ["As", "4i", 0.0385, 0, 0.3313], ["As", "4i", 0.3406, 0, 0.3256], ["As", "4i", 0.3428, 0, 0.9547]], "relaxed_in": "r²SCAN+rVV10", "starting_structure": "a calculated one, made by putting other elements into a structure from the Materials Project or the Crystallography Open Database and relaxing it with the learned potential PET-OMat"}, "ground_state": {"method": "r²SCAN+rVV10", "program": "dft", "energy_above_hull_meV_per_atom": 4, "magnetic_order": "none"}, "notes_on_the_results": {"notes": ["The remaining notes are on the crystal's structure and ground state.", "At its size, the gap in r²SCAN+rVV10 is typically 20 to 40% too narrow, by our tests, and can be under half the real one."]}, "run_times": {"this_property": ["r²SCAN+rVV10 single point with band energies, 6 runs (12 atoms, 96 k-points): from 10 s (bands at 60 k-points) to 27 s (bands at 260 k-points) on 16 vCPUs (AMD EPYC), summing to 1.9 min.", "BoltzTraP2, band interpolation and Boltzmann transport (12 atoms, 5 bands, 683 irreducible k-points): 25 s on 4 vCPUs (AMD EPYC).", "Together these used 33 vCPU-minutes."]}}